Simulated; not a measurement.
{"formula": "La2Ru2Si2C", "space_group": "C2/m", "property": "electric field gradients and quadrupole couplings", "method": {"name": "r²SCAN", "program": "dft", "known_error": "In our tests on 74 crystals, 83 quadrupole couplings of various elements lay typically 10% from the measured ones, and within 25% four times in five, though small ones can be far off."}, "notes": ["The gradients are for atoms at rest. Vzz is the tensor's principal value of largest size. A coupling is the size of eQVzz/h, for the isotope's tabulated quadrupole moment Q (Stone, IAEA, INDC(NDS)-0833, 2021)."], "caution": "Some of these results are doubtful; see the notes after them.", "structure": {"cell": {"a": 11.339, "b": 4.126, "c": 7.194, "beta": 126.85}, "sites": [["La", "4i", 0.4414, 0, 0.6942], ["Ru", "4i", 0.1936, 0, 0.0844], ["Si", "4i", 0.1839, 0, 0.7424], ["C", "2a", 0, 0, 0]], "relaxed_in": "r²SCAN", "starting_structure": "a calculated one, made by putting other elements into a structure from the Materials Project or the Crystallography Open Database and relaxing it with the learned potential PET-OMat"}, "values": {"sites": {"La": {"Vzz_1e21_V_per_m2": 5.14, "asymmetry": 0.5, "Vzz_axis": "at 56° to its shortest bond (to C)", "isotope": "139La", "quadrupole_coupling_size_MHz": 25.6, "highest_NQR_line_MHz": 5.35}, "Ru": {"Vzz_1e21_V_per_m2": -2.78, "asymmetry": 0.38, "isotope": "101Ru", "quadrupole_coupling_size_MHz": 31.0, "highest_NQR_line_MHz": 9.04}, "Si": {"Vzz_1e21_V_per_m2": 3.63, "asymmetry": 0.58}, "C": {"Vzz_1e21_V_per_m2": -3.14, "asymmetry": 0.21}}}, "ground_state": {"method": "r²SCAN", "program": "dft", "energy_above_hull_meV_per_atom": 0, "magnetic_order": "none"}, "notes_on_the_results": {"notes": ["At Ru, Si and C, a coarser mesh of k-points may change the gradient by up to a quarter, or by 0.04 × 10²¹ V/m² where it is small."]}, "run_times": {"this_property": ["r²SCAN single point with electric field gradients, 2 runs (7 atoms): 14 s (1,536 k-points) and 24 s (3,267 k-points) on 16 vCPUs (AMD EPYC)."]}}